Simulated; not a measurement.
{"material": "amorphous SiO₂/largely crystalline HfO₂ with an oxide layer of 75% Ga and 25% Eu", "family": "dipole layers between amorphous silica and largely crystalline hafnia", "design": {"dopant": "Eu", "codopant": "Ga", "share": 75}, "added_cations_1e14_per_cm2": {"Eu": 1.81, "Ga": 5.44}, "method": "Learned potentials made this structure. NEP89 quenched the two films, and PET-MAD relaxed them, and then, with every mass set to 25 u, melted the middle of the stack at 5000 K, held it at 3200 K for 4.5 ps, cooled it to 1400 K in 9 ps and then to 100 K, and relaxed it. r²SCAN in VASP at 420 eV (PAW, Γ point, dipole correction) then relaxed it for up to 12 steps, towards 0.12 eV/Å. Atoms tagged 0 stayed where the potentials put them, and those tagged 2 moved as one body. A threshold shift is the vacuum step of a blank, which is the same stack with a layer of HfO₂, less this stack's. The learned potential is poor for open 4f shells, so it melted Y in place of Eu, and only the DFT relaxation tells the two apart. There Eu is trivalent, with its 4f electrons held in the core, so their levels are left out of the gap. Our DFT code has no PAW file of Eu, Gd or Yb with 4f in the core, so VASP calculated these cells. The undoped ones are our DFT code's.", "check_against_measurements": "This method missed its check: for six elements, differences between mean shifts were 0.32 V off, where 0.25 was allowed and predicting no change gives 0.44. That supports a large change's direction, and not its size. The other quantities are unchecked. No measured shift was compared for Eu. No measured shift was compared for Ga.", "limits": "There is no silicon channel, gate metal or fixed charge, and the layer was put at the interface by hand. The potentials have no explicit long-range electrostatics. PET-MAD's energies favour large dipoles more than r²SCAN's do, so it probably exaggerates differences between layers. The slab's free faces can set its gap. The melt's height is fixed by an assumed volume for each oxide, which the added thickness mostly repeats.", "note": "This is one small glass. Its step scatters from glass to glass by 0.6 to 1.2 V, depending on the layer, so only the mean of many is a prediction. A state's shares are of its weight inside VASP's PAW spheres, and another division would give other shares.", "zero_of_the_shifts": "The blank only adds HfO₂ to HfO₂, which should shift nothing, yet its vacuum step lies 0.26 ± 0.05 V from that of the stack with no layer, for an unknown cause. So the zero of these shifts is unsure by about that much, and those from the blank were mostly more negative than the measured ones. This layer's mean shift is negative from the blank and positive from the stack with no layer, so the calculation doesn't show which way it moves a threshold.", "threshold_shift_of_all_cells_V": {"mean": -0.096, "standard_error": 0.076, "cells": 128, "mean_from_the_stack_with_no_layer": 0.169}, "r2SCAN": {"vacuum_step_hafnia_less_silica_eV": -1.657, "slab_gap_eV": 3.975, "highest_filled_state_shares": {"Si": 0.0, "O": 0.97, "Hf": 0.01, "Ga": 0.03, "Eu": 0.0}, "lowest_empty_state_shares": {"Si": 0.0, "O": 0.2, "Hf": 0.63, "Ga": 0.11, "Eu": 0.07}, "threshold_shift_V": 0.052, "largest_force_left_eV_per_angstrom": 0.131, "dopants": {"Eu": {"effective_coordination_number": 5.43, "oxygen_bond_angstrom": 2.31, "share_of_its_oxygens_on_Si": 0.6, "share_of_its_oxygens_on_Hf": 0.4}, "Ga": {"effective_coordination_number": 3.94, "oxygen_bond_angstrom": 1.865, "share_of_its_oxygens_on_Si": 0.35, "share_of_its_oxygens_on_Hf": 0.65}}, "Si_O_Si_bridges": 42, "oxygens_on_one_Si": 12, "O_O_bonds": 0}, "structure_from_the_learned_potentials": {"cell_angstrom": [10.5, 10.5, 29.0], "elements": "Si Si O O Si O O Si O Si Si Si O O O O Si Si O O O O Si O O O O O Si O Si O O O O O Si O Si O Si O O O O O O O O O Si O Si Si Si Si O Si O O O O O Si Si O O O O O O Si O Hf O Hf O O O O O O O O O Hf O Hf Hf O O O O O O Hf Hf O Hf Hf O O O O O O Hf Hf O Hf Hf Hf O O Hf O Hf O O Hf O Hf O O Hf Hf O Hf O O O O O O Hf O O O O Hf O Hf O O O Ga O O Eu O Ga Ga O O Ga O O O O O Eu Ga Ga O", "tags": "01100001000110100010110101011010010101101011100000010111000111101101010122212111112121121221121211112112222111212221222222221211222111221122111111111111111111111111", "positions_angstrom": [[4.136, 7.156, 6.473], [10.053, 9.55, 12.955], [7.468, 4.189, 11.246], [8.192, 3.64, 8.791], [0.783, 10.255, 6.125], [3.46, 0.611, 9.157], [5.888, 6.121, 8.691], [4.733, 7.747, 12.24], [10.328, 5.417, 8.07], [1.398, 2.364, 6.618], [1.23, 7.497, 6.044], [9.761, 6.962, 14.09], [9.294, 9.048, 11.602], [1.045, 3.868, 6.194], [3.729, 2.355, 10.861], [9.166, 0.664, 8.99], [3.33, 0.616, 7.549], [4.938, 7.411, 9.088], [7.339, 7.156, 11.009], [4.761, 0.127, 7.01], [5.522, 1.114, 13.901], [3.284, 9.714, 14.564], [5.347, 4.935, 7.669], [0.489, 3.471, 15.329], [4.253, 4.158, 8.578], [9.632, 8.593, 14.21], [7.31, 9.97, 7.226], [1.308, 6.467, 10.072], [8.908, 7.523, 11.171], [4.71, 5.647, 6.354], [8.774, 3.8, 10.311], [0.608, 2.029, 7.999], [0.932, 1.259, 5.489], [1.221, 0.981, 10.331], [3.703, 7.352, 8.032], [4.814, 4.524, 11.074], [5.804, 9.42, 7.294], [7.441, 1.634, 11.786], [1.053, 5.04, 10.85], [8.168, 1.87, 6.844], [10.461, 1.537, 9.449], [9.794, 10.191, 6.721], [9.887, 0.68, 12.999], [8.192, 3.644, 16.487], [3.212, 7.98, 12.658], [0.265, 6.257, 5.6], [1.03, 7.616, 7.673], [5.348, 8.243, 6.226], [2.071, 10.156, 7.143], [5.714, 8.797, 8.798], [7.937, 3.423, 7.218], [9.749, 2.515, 10.518], [8.584, 0.428, 7.468], [2.821, 0.958, 10.595], [3.702, 3.855, 10.081], [2.698, 9.473, 13.071], [6.418, 3.913, 7.041], [10.377, 4.962, 6.507], [2.784, 7.264, 5.616], [4.644, 7.338, 10.652], [1.137, 9.39, 12.872], [7.698, 10.258, 13.528], [8.295, 2.299, 14.203], [0.256, 6.779, 8.838], [6.123, 10.104, 13.747], [9.938, 4.899, 10.576], [2.973, 2.084, 6.92], [9.507, 7.448, 9.621], [0.846, 8.879, 5.274], [1.459, 4.694, 12.345], [8.918, 4.305, 6.263], [8.333, 1.181, 13.022], [3.475, 0.368, 23.662], [10.095, 7.366, 22.199], [5.961, 2.116, 21.899], [7.761, 5.827, 19.779], [5.959, 5.615, 21.906], [9.91, 7.188, 20.13], [4.42, 6.956, 15.466], [2.274, 0.462, 19.671], [5.585, 3.96, 14.2], [3.183, 0.07, 11.898], [0.71, 9.114, 21.906], [0.349, 0.601, 16.262], [0.707, 5.617, 21.912], [9.184, 9.025, 19.414], [5.926, 5.638, 18.906], [2.182, 2.117, 23.291], [3.633, 1.926, 19.4], [8.723, 3.865, 23.667], [8.684, 2.121, 21.703], [3.216, 8.967, 17.761], [9.999, 0.454, 20.039], [3.437, 2.123, 21.707], [4.817, 0.365, 20.037], [10.094, 3.866, 22.196], [0.801, 0.693, 18.167], [2.921, 4.512, 14.993], [9.565, 2.067, 15.894], [8.567, 1.955, 19.608], [5.96, 9.115, 21.903], [7.538, 0.135, 19.5], [5.167, 2.416, 17.772], [3.435, 9.114, 21.71], [3.473, 3.865, 23.665], [8.681, 5.615, 21.71], [2.181, 5.615, 23.295], [4.249, 8.745, 16.067], [9.946, 3.957, 20.139], [5.976, 9.236, 19.491], [2.181, 9.114, 23.294], [2.52, 8.86, 19.563], [8.724, 0.368, 23.657], [8.722, 7.366, 23.669], [7.43, 9.114, 23.291], [7.371, 7.813, 19.808], [10.098, 0.366, 22.19], [6.282, 3.864, 23.716], [3.432, 5.615, 21.709], [7.432, 2.117, 23.287], [3.472, 7.365, 23.664], [4.848, 0.366, 22.192], [6.284, 0.368, 23.717], [1.032, 3.864, 23.723], [0.414, 5.498, 19.268], [7.43, 5.614, 23.294], [8.674, 8.918, 17.553], [2.193, 4.031, 16.969], [1.035, 0.367, 23.717], [1.032, 7.368, 23.726], [6.282, 7.366, 23.719], [7.395, 3.605, 19.642], [0.666, 9.177, 18.72], [2.096, 4.315, 19.198], [4.844, 3.865, 22.191], [8.684, 9.112, 21.709], [9.446, 6.658, 12.479], [7.771, 0.946, 16.389], [0.71, 2.118, 21.903], [4.845, 7.364, 22.193], [6.081, 9.339, 15.19], [3.729, 5.682, 19.393], [4.534, 7.679, 20.0], [4.521, 3.757, 20.066], [5.528, 9.112, 12.599], [9.218, 5.186, 16.516], [0.559, 5.178, 17.253], [2.112, 4.101, 9.99], [5.716, 2.739, 12.317], [2.041, 6.873, 19.53], [1.271, 4.731, 14.139], [7.374, 9.697, 16.603], [5.356, 6.377, 12.886], [0.732, 6.428, 14.455], [4.531, 5.426, 14.522], [5.789, 9.231, 17.556], [8.741, 6.234, 15.124], [8.923, 5.78, 18.258], [9.819, 2.113, 18.045], [3.781, 5.086, 17.5], [6.416, 2.53, 15.699], [6.343, 5.682, 11.311], [5.864, 3.813, 18.676], [2.356, 2.119, 17.74]]}, "structure_after_r2SCAN": {"cell_angstrom": [10.5, 10.5, 29.0], "elements": "Si Si O O Si O O Si O Si Si Si O O O O Si Si O O O O Si O O O O O Si O Si O O O O O Si O Si O Si O O O O O O O O O Si O Si Si Si Si O Si O O O O O Si Si O O O O O O Si O Hf O Hf O O O O O O O O O Hf O Hf Hf O O O O O O Hf Hf O Hf Hf O O O O O O Hf Hf O Hf Hf Hf O O Hf O Hf O O Hf O Hf O O Hf Hf O Hf O O O O O O Hf O O O O Hf O Hf O O O Ga O O Eu O Ga Ga O O Ga O O O O O Eu Ga Ga O", "tags": "01100001000110100010110101011010010101101011100000010111000111101101010122212111112121121221121211112112222111212221222222221211222111221122111111111111111111111111", "positions_angstrom": [[4.136, 7.156, 6.473], [9.96, 9.662, 12.786], [7.434, 4.267, 11.228], [8.192, 3.64, 8.791], [0.783, 10.255, 6.125], [3.46, 0.611, 9.157], [5.888, 6.121, 8.691], [4.641, 7.83, 12.168], [10.328, 5.417, 8.07], [1.398, 2.364, 6.618], [1.23, 7.497, 6.044], [9.602, 7.112, 13.936], [9.194, 9.159, 11.437], [1.045, 3.868, 6.194], [3.656, 2.431, 10.806], [9.166, 0.664, 8.99], [3.33, 0.616, 7.549], [4.938, 7.411, 9.088], [7.234, 7.24, 10.893], [4.761, 0.127, 7.01], [5.391, 1.163, 13.781], [3.132, 9.862, 14.477], [5.347, 4.935, 7.669], [0.314, 3.63, 15.213], [4.253, 4.158, 8.578], [9.516, 8.741, 14.056], [7.31, 9.97, 7.226], [1.275, 6.528, 10.095], [8.802, 7.629, 11.031], [4.71, 5.647, 6.354], [8.741, 3.832, 10.307], [0.608, 2.029, 7.999], [0.932, 1.259, 5.489], [1.195, 1.012, 10.316], [3.703, 7.352, 8.032], [4.728, 4.64, 11.046], [5.804, 9.42, 7.294], [7.362, 1.647, 11.522], [1.01, 5.077, 10.808], [8.168, 1.87, 6.844], [10.438, 1.564, 9.441], [9.794, 10.191, 6.721], [9.791, 0.785, 12.83], [7.93, 3.816, 16.236], [3.135, 8.06, 12.64], [0.265, 6.257, 5.6], [1.03, 7.616, 7.673], [5.348, 8.243, 6.226], [2.071, 10.156, 7.143], [5.714, 8.797, 8.798], [7.937, 3.423, 7.218], [9.741, 2.559, 10.51], [8.584, 0.428, 7.468], [2.79, 1.014, 10.558], [3.64, 3.933, 10.055], [2.587, 9.561, 12.985], [6.418, 3.913, 7.041], [10.377, 4.962, 6.507], [2.784, 7.264, 5.616], [4.522, 7.368, 10.615], [1.041, 9.464, 12.698], [7.595, 10.375, 13.373], [8.132, 2.452, 13.92], [0.256, 6.779, 8.838], [6.026, 10.175, 13.575], [9.901, 4.938, 10.561], [2.973, 2.084, 6.92], [9.461, 7.468, 9.528], [0.846, 8.879, 5.274], [1.455, 4.706, 12.282], [8.918, 4.305, 6.263], [8.237, 1.273, 12.802], [3.138, 0.678, 23.39], [9.758, 7.675, 21.926], [5.624, 2.426, 21.626], [7.406, 6.104, 19.519], [5.621, 5.925, 21.633], [9.613, 7.498, 19.882], [4.261, 7.082, 15.439], [2.01, 0.732, 19.438], [5.372, 4.079, 14.086], [3.146, 0.145, 11.862], [0.372, 9.424, 21.634], [0.095, 0.832, 16.09], [0.37, 5.926, 21.639], [8.907, 9.321, 19.188], [5.58, 6.004, 18.703], [1.845, 2.426, 23.018], [3.368, 2.184, 19.174], [8.386, 4.174, 23.394], [8.347, 2.431, 21.43], [3.017, 9.216, 17.574], [9.68, 0.776, 19.792], [3.1, 2.433, 21.434], [4.526, 0.632, 19.812], [9.757, 4.175, 21.923], [0.512, 0.98, 17.983], [2.732, 4.719, 14.939], [9.313, 2.269, 15.662], [8.251, 2.302, 19.33], [5.622, 9.424, 21.631], [7.254, 0.423, 19.229], [4.891, 2.569, 17.644], [3.098, 9.423, 21.437], [3.136, 4.175, 23.392], [8.344, 5.924, 21.438], [1.844, 5.924, 23.023], [4.098, 8.899, 15.94], [9.601, 4.258, 19.873], [5.714, 9.543, 19.268], [1.843, 9.424, 23.021], [2.239, 9.151, 19.334], [8.386, 0.678, 23.384], [8.385, 7.675, 23.396], [7.092, 9.424, 23.019], [7.08, 8.106, 19.56], [9.76, 0.676, 21.917], [5.945, 4.174, 23.444], [3.095, 5.924, 21.436], [7.094, 2.426, 23.014], [3.135, 7.674, 23.391], [4.51, 0.676, 21.92], [5.947, 0.677, 23.444], [0.695, 4.174, 23.45], [0.083, 5.825, 19.019], [7.092, 5.924, 23.021], [8.475, 9.104, 17.338], [1.891, 4.257, 16.813], [0.697, 0.676, 23.444], [0.695, 7.677, 23.454], [5.944, 7.676, 23.446], [7.029, 3.902, 19.264], [0.39, 9.483, 18.534], [1.763, 4.668, 18.958], [4.507, 4.175, 21.919], [8.346, 9.421, 21.436], [9.336, 6.781, 12.336], [7.598, 1.097, 16.14], [0.372, 2.427, 21.631], [4.507, 7.673, 21.92], [5.958, 9.345, 14.977], [3.402, 5.985, 19.204], [4.22, 7.969, 19.784], [4.192, 4.056, 19.845], [5.442, 9.213, 12.406], [8.928, 5.379, 16.322], [0.254, 5.442, 17.039], [2.052, 4.166, 9.904], [5.658, 2.803, 12.207], [1.732, 7.174, 19.243], [1.099, 4.878, 14.031], [7.196, 9.846, 16.358], [5.296, 6.5, 12.866], [0.567, 6.578, 14.315], [4.366, 5.569, 14.445], [5.573, 9.541, 17.332], [8.513, 6.406, 14.899], [8.591, 6.062, 18.021], [9.541, 2.399, 17.807], [3.652, 5.069, 17.397], [6.082, 2.612, 15.616], [6.303, 5.752, 11.342], [5.409, 4.189, 18.349], [2.064, 2.394, 17.563]]}, "run_times": ["melt and quench of 2 cells with the learned potential PET-MAD, 64 runs (164 atoms): 3,142 to 5,667 s each on 4 vCPUs (AMD EPYC).", "r²SCAN relaxation in VASP, 128 runs (164 atoms): 1,102 to 7,473 s each on 16 vCPUs (AMD EPYC, Intel Xeon).", "HSE06 single point in VASP, 4 runs (164 atoms): 1,458 to 1,995 s each on 16 vCPUs (AMD EPYC, Intel Xeon)."]}